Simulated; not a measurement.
{"formula": "KPtF6", "space_group": "R-3", "property": "magnetocrystalline anisotropy and orbital moments", "method": {"name": "r²SCAN with spin–orbit coupling, by second variation with a local stand-in for r²SCAN's exchange–correlation kernel in the spins' response", "program": "dft", "known_error": "On 20 ferromagnetic metals in our tests, given their measured structures and orders, it had the measured easy direction for 15 and the anisotropy constant within a factor of two for 10, but another order can reverse its sign."}, "notes": ["These values belong to the calculated collinear order, which may well not be the real one, and another order would have others.", "The finest k-mesh has 2,600 points, with 73 empty bands and a smearing of 0.1 eV.", "The remaining notes are on the crystal's structure and ground state.", "The ground state's two gaps alone don't show whether spin–orbit coupling has inverted the bands.", "Without a U, r²SCAN can turn an insulating oxide or halide with moments into a metal.", "The magnetic orders were compared without spin–orbit coupling, which is strong on Pt, and can change which is lowest.", "r²SCAN can give a metal moments that are too large, or that the real one lacks, and can choose the wrong order."], "caution": "The crystal's structure or ground state is in some doubt; see the notes after the results.", "values": {"anisotropy_constant_MJ_per_m3": null}, "structure": {"cell": {"a": 7.391, "c": 7.287}, "sites": [["K", "3a", 0, 0, 0], ["Pt", "3b", 0, 0, 0.5], ["F", "18f", 0.0599, 0.2301, 0.6545]], "relaxed_in": "r²SCAN", "starting_structure": "a calculated one from the Materials Cloud three-dimensional crystals database, as copied in the data set Massive Atomic Diversity"}, "ground_state": {"method": "r²SCAN", "program": "dft", "energy_above_hull_meV_per_atom": 0, "magnetic_order": "ferromagnetic", "kind_of_order_is_decided_in_this_method": false}, "notes_on_the_results": {"notes": ["None of the figures below is given as a value, since it is an oxide or a halide that comes out as a metal, which is often false and then spoils the anisotropy.", "Spin–orbit coupling is added to the collinear state by second variation. In r²SCAN the spin moments within atomic spheres are Pt 0.37, F 0.08 μB. The net spin moment gives μ₀M = 0.10 T.", "The easy axis comes out as c. Spins at right angles to it, along a, cost 88.26 meV per magnetic atom more, so K = 123.05 MJ/m³, to within about 17.25 from the k-points and their smearing.", "Orbital moments within atomic spheres, in second variation, with the spins along c and then along a, and positive where parallel to the atom's spin: Pt 0.452 and 0.129; F 0.026 and 0.014 μB.", "The remaining notes are on the crystal's structure and ground state.", "The magnetic order is undecided, since the lowest states are too close to rank with confidence.", "The Pt ions lie on a symmetry axis and, by a rough count from the net moment, may have their d level partly filled. Uniform strains that split it led to no clearly lower state, but no run started from a Jahn–Teller distortion that alternates from ion to ion. So r²SCAN could have missed a gap that needs such a distortion, or an order of the orbitals or charges."]}, "run_times": {"this_property": ["r²SCAN single point with force-theorem magnetic anisotropy, 2 runs (8 atoms, 325 k-points, spin-polarised): 18 s and 52 s (2,600-point k-mesh for the non-self-consistent bands) on 16 vCPUs (AMD EPYC).", "pymatgen, Ewald sums of magnetic dipoles: 1 s on 4 vCPUs (AMD EPYC).", "Together these used 19 vCPU-minutes."]}}